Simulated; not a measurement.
{"formula": "SrRh6As4", "space_group": "P-6m2", "property": "electric field gradients and quadrupole couplings", "method": {"name": "r²SCAN", "program": "dft", "known_error": "In our tests on 74 crystals, 83 quadrupole couplings of various elements lay typically 10% from the measured ones, and within 25% four times in five, though small ones can be far off."}, "notes": ["The gradients are for atoms at rest. Vzz is the tensor's principal value of largest size. A coupling is the size of eQVzz/h, for the isotope's tabulated quadrupole moment Q (Stone, IAEA, INDC(NDS)-0833, 2021). A site's number counts its element's sites in the structure's order."], "caution": "Some of these results are doubtful; see the notes after them.", "structure": {"cell": {"a": 7.242, "c": 3.837}, "sites": [["Sr", "1a", 0, 0, 0], ["Rh", "3j", 0.5347, 0.4653, 0], ["Rh", "3k", 0.2022, 0.7978, 0.5], ["As", "1c", "1/3", "2/3", 0], ["As", "3k", 0.8092, 0.1908, 0.5]], "relaxed_in": "r²SCAN", "starting_structure": "a measured one from the Crystallography Open Database"}, "values": {"sites": {"Sr": {"Vzz_1e21_V_per_m2": -1.76, "asymmetry": 0.0, "isotope": "87Sr", "quadrupole_coupling_size_MHz": 13.0, "highest_NQR_line_MHz": 2.17}, "Rh1": {"Vzz_1e21_V_per_m2": -1.33, "asymmetry": 0.34}, "Rh2": {"Vzz_1e21_V_per_m2": 2.74, "asymmetry": 0.45}, "As1": {"Vzz_1e21_V_per_m2": -1.64, "asymmetry": 0.0, "Vzz_axis": "along c", "isotope": "75As", "quadrupole_coupling_size_MHz": 12.3, "highest_NQR_line_MHz": 6.16}, "As2": {"Vzz_1e21_V_per_m2": -4.96, "asymmetry": 0.93, "Vzz_axis": "at right angles to c", "isotope": "75As", "quadrupole_coupling_size_MHz": 37.3, "highest_NQR_line_MHz": 21.1}}}, "ground_state": {"method": "r²SCAN", "program": "dft", "energy_above_hull_meV_per_atom": 15, "magnetic_order": "none"}, "notes_on_the_results": {"notes": ["By Löwdin's projections, As1's p orbital along the axis of Vzz holds 1.14 electrons, and the two across it 1.13 each on average; As2's p orbital along the axis of Vzz holds 1.18 electrons, and the two across it 1.13 each on average. These counts move charge from anions to cations, so they compare only between sites with like neighbours, and to about 0.03 electron. In our tests an imbalance of under 0.2 electron followed the gradient poorly.", "At Sr, Rh1 and Rh2, a coarser mesh of k-points may change the gradient by up to a quarter, or by 0.04 × 10²¹ V/m² where it is small.", "Where the asymmetry is near 1, Vzz's sign and axis say little."]}, "run_times": {"this_property": ["r²SCAN single point with electric field gradients (11 atoms, 1,377 k-points): 18 s on 16 vCPUs (Intel Xeon).", "r²SCAN single point with electric field gradients (11 atoms, 637 k-points): 23 s on 4 vCPUs (AMD EPYC).", "r²SCAN single point (11 atoms, 637 k-points): 37 s on 4 vCPUs (AMD EPYC).", "Together these used 8.8 vCPU-minutes."]}}